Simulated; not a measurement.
{"formula": "HfRuIrZn", "space_group": "F-43m", "property": "Mössbauer parameters", "of": {"nucleus": "99Ru"}, "method": {"name": "r²SCAN", "program": "dft", "known_error": "In our tests its isomer shifts missed 11 measured ones by 0.06 mm/s on average, of a range of 1.9."}, "notes": ["The parameters are for atoms at rest. Velocities are for the γ ray of 89.4 keV.", "The isomer shift is against Ru metal, from the density at the nucleus by a straight line that is fitted to the measured shifts of 11 sites. Four of those are complex ions, which we calculated in salts of our own choice.", "The values leave out spin–orbit coupling."], "structure": {"cell": {"a": 6.251}, "sites": [["Hf", "4a", 0, 0, 0], ["Ru", "4c", 0.25, 0.25, 0.25], ["Ir", "4d", 0.75, 0.75, 0.75], ["Zn", "4b", 0.5, 0.5, 0.5]], "relaxed_in": "r²SCAN", "starting_structure": "a calculated one from the Alexandria database"}, "values": {"sites": {"Ru": {"isomer_shift_mm_per_s": -0.45, "quadrupole_coupling_mm_per_s": 0}}}, "ground_state": {"method": "r²SCAN", "program": "dft", "energy_above_hull_meV_per_atom": 32, "magnetic_order": "none"}, "notes_on_the_results": {"notes": ["By Löwdin's projections, Ru's d orbitals hold 7.64 electrons. These counts move charge from anions to cations, so they compare only between sites with like neighbours, and to about 0.03 electron."]}, "run_times": {"this_property": ["r²SCAN single point with electric field gradients, 2 runs (4 atoms): 19 s (19×19×19 k-mesh) and 39 s (25×25×25 k-mesh) on 4 vCPUs (AMD EPYC).", "r²SCAN single point (4 atoms, 15×15×15 k-mesh): 13 s on 4 vCPUs (AMD EPYC).", "Together these used 4.7 vCPU-minutes."]}}